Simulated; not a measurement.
{"formula": "La4PdSn3", "space_group": "Pmm2", "property": "electric field gradients and quadrupole couplings", "method": {"name": "r²SCAN", "program": "our DFT code", "known_error": "In our tests on 74 crystals, none a known magnet or with a U, 83 quadrupole couplings lay typically 10% from the measured ones, but small ones can be far off, and in four salts with nearly degenerate d orbitals Fe's Mössbauer splittings were mostly 1.6 to 3 times too large."}, "notes": ["The gradients are for atoms at rest. Vzz is the tensor's principal value of largest size. A coupling is the size of eQVzz/h, for the isotope's tabulated quadrupole moment Q (Stone, IAEA, INDC(NDS)-0833, 2021). A site's number counts its element's sites in the structure's order.", "Spin–orbit coupling is left out, which can move the gradients at and beside Sn. In our tests it moved some heavy elements' by next to nothing, and Bi's in Bi₂Se₃ by over half.", "The gradient at Pd is what is left of large parts that cancel. In our repeats of gradients over 0.3 × 10²¹ V/m² that passed our other checks, our DFT code's and VASP's sizes differed by over a quarter at 3 of 36 sites of Pd and 12 of 55 of Pt.", "The gradients are those of the magnetic state, whose order, uneven filling of the orbitals or slight distortion can give a site a gradient or an asymmetry that the structure's symmetry forbids. Where it makes a site's atoms differ, the largest is given. An NQR line leaves out the hyperfine field of that order, which would split it."], "caution": "Some of these results are doubtful; see the notes after them.", "structure": {"cell": {"a": 4.563, "b": 4.6, "c": 11.78}, "sites": [["La", "1a", 0, 0, 0], ["La", "1b", 0, 0.5, 0.4718], ["La", "1c", 0.5, 0, 0.7065], ["La", "1d", 0.5, 0.5, 0.2139], ["Pd", "1a", 0, 0, 0.2681], ["Sn", "1b", 0, 0.5, 0.7606], ["Sn", "1c", 0.5, 0, 0.4227], ["Sn", "1d", 0.5, 0.5, 0.9335]], "relaxed_in": "r²SCAN", "starting_structure": "a calculated one from the Alexandria database"}, "values": {"sites": {"La1": {"Vzz_1e21_V_per_m2": -1.84, "asymmetry": 0.06, "Vzz_axis": "along b", "isotope": "139La", "quadrupole_coupling_size_MHz": 9.15, "highest_NQR_line_MHz": 1.96}, "La2": {"Vzz_1e21_V_per_m2": 12.1, "asymmetry": 0.11, "Vzz_axis": "along c (towards a neighbouring Sn)", "isotope": "139La", "quadrupole_coupling_size_MHz": 60.2, "highest_NQR_line_MHz": 12.9}, "La3": {"Vzz_1e21_V_per_m2": 0.45, "asymmetry": 0.53, "Vzz_axis": "along c (towards a neighbouring Sn)", "isotope": "139La", "quadrupole_coupling_size_MHz": 2.25, "highest_NQR_line_MHz": 0.469}, "La4": {"Vzz_1e21_V_per_m2": 2.07, "asymmetry": 0.45, "Vzz_axis": "along a", "isotope": "139La", "quadrupole_coupling_size_MHz": 10.3, "highest_NQR_line_MHz": 2.16}, "Pd": {"Vzz_1e21_V_per_m2": 8.25, "asymmetry": 0.67, "isotope": "105Pd", "quadrupole_coupling_size_MHz": 132, "highest_NQR_line_MHz": 36.8}, "Sn1": {"Vzz_1e21_V_per_m2": -16.1, "asymmetry": 0.18}, "Sn2": {"Vzz_1e21_V_per_m2": -7.77, "asymmetry": 0.59}, "Sn3": {"Vzz_1e21_V_per_m2": -14.1, "asymmetry": 0.06}}}, "ground_state": {"method": "r²SCAN", "program": "our DFT code", "energy_above_hull_meV_per_atom": 91, "magnetic_order": "ferrimagnetic", "kind_of_order_is_decided_in_this_method": false}, "notes_on_the_results": {"notes": ["At Pd, Sn1, Sn2 and Sn3, a coarser mesh of k-points may change the gradient by up to a quarter, or by 0.04 × 10²¹ V/m² where it is small.", "The remaining notes are on the crystal's structure and ground state.", "The magnetic order is undecided, since the lowest states are too close to rank with confidence. DFT often gives a metal weak moments that the real one lacks, so this one's may not be real."]}, "run_times": {"this_property": ["Our DFT code, r²SCAN single point with electric field gradients, 2 runs (8 atoms, spin-polarised): 2.3 min (792 k-points) and 2.5 min (1,560 k-points) on 16 vCPUs (AMD EPYC)."]}}